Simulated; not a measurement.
{"formula": "TiH2", "space_group": "Fm-3m", "property": "relaxed structure and ground state", "method": {"name": "SCAN", "program": "VASP 6.6.1", "in_general": "The crystal is relaxed with density functional theory in VASP, a plane-wave PAW code, using SCAN, a meta-GGA functional, with spin. DFT starts from a learned potential's guess (PET-MAD or PET-OMat) where that lies near the starting structure, and from the starting structure too where the guess goes far. A few collinear magnetic orders are tried wherever a moment survives, and the relaxation keeps the starting symmetry unless such an order lowers it. All this is at 0 K, for perfectly ordered crystals, without zero-point energy, spin–orbit coupling, a Hubbard U or long-range dispersion forces. VASP gives the energies, forces and stresses, and our own optimiser moves the atoms and the cell, with the stress corrected for the finite cutoff."}, "caution": "Some of these results are doubtful; see the notes after them.", "values": {"volume_Å3_per_atom": 7.06, "density_g_per_cm3": 3.91, "formation_energy_eV_per_atom": -0.56, "band_gap_eV": 0.0, "magnetic_order": "ferromagnetic", "net_spin_moment_μB_per_formula_unit": 0.23, "largest_atomic_spin_moment_μB": 0.14}, "structure": {"cell": {"a": 4.391}, "sites": [["Ti", "4a", 0, 0, 0], ["H", "8c", 0.25, 0.25, 0.25]], "relaxed_in": "SCAN", "starting_structure": "a calculated one from the Materials Project", "before_relaxation": {"space_group": "Fm-3m", "cell": {"a": 4.409}, "sites": [["Ti", "4a", 0, 0, 0], ["H", "8c", 0.25, 0.25, 0.25]]}}, "measured": ["Measured at an unlisted temperature, in space group I4/mmm: a = 3.193 Å and c = 4.267 Å (Yakel, Acta Crystallographica 11, 46, 1958; COD 2310984). That crystal had deuterium in place of hydrogen. The relaxed volume is 2.7% smaller. The relaxed crystal is more symmetric than the measured one: its cell's shape differs by strains of up to 3.8%."], "notes_on_the_results": {"notes": ["Relaxed TiH₂: space group Fm-3m, 3 atoms in the primitive cell, 7.06 Å³ per atom, 3.91 g/cm³", "Neighbours: Ti has 8 H at 1.90 Å and 12 Ti at 3.11 Å [TiH₈ cube]. H has 4 Ti at 1.90 Å.", "Formation energy: −0.560 eV per atom, from ω-Ti (space group P6/mmm, ferrimagnetic in SCAN, unlike the real metal; SCAN puts this form 27 meV per atom lower than hcp Ti) and H₂ molecules.", "Magnetism: undecided, since the lowest states are too close to rank with confidence. The results here are for one of them, which is ferromagnetic, with a net moment of 0.23 μB per formula unit (μ₀M = 0.125 T). The moments within atomic spheres, whose radii are about 0.4 of each atom's shortest bond and so grow with it, are Ti 0.14 μB. DFT often gives a metal weak moments that the real one lacks, so these may not be real.", "This is the lowest state found from four collinear starts. On the structure relaxed from parallel spins, rougher runs with fewer k-points give the states these energies in meV per Ti: parallel, 0; no moments, +4.0. With each relaxed and with the full k-points, the best other state lies 1.6 meV per Ti higher.", "Band gap (SCAN): none, so it is a metal. The density of states at the Fermi level, averaged over about 0.1 eV, is 0.49 per eV per atom. Its spin polarisation is 11%, in favour of the majority spin."]}, "run_times": {"this_calculation": ["The learned potential PET-MAD, first guess at the structure, which DFT may not use (3 atoms): 11 s on 4 vCPUs (AMD EPYC).", "VASP, SCAN single point, 5 runs (light settings): from 16 s (3 atoms, 10×10×10 k-mesh) to 71 s (6 atoms, 500 k-points, spin-polarised) on 4 vCPUs (AMD EPYC), summing to 3.3 min.", "The learned potential PET-OMat, finite-difference Hessian to precondition DFT's relaxation, 3 runs (3 atoms): 9 to 10 s each on 4 vCPUs (AMD EPYC), summing to 28 s.", "VASP, SCAN relaxation, 3 runs (3 atoms): from 60 s (10×10×10 k-mesh, spin-polarised, 2 steps) to 2.8 min (17×17×17 k-mesh, spin-polarised, 3 steps) on 4 vCPUs (AMD EPYC), summing to 5.3 min.", "VASP, SCAN single point with band energies (3 atoms, 17×17×17 k-mesh, bands at 177 k-points, spin-polarised): 2.3 min on 4 vCPUs (AMD EPYC).", "Together these used 47 vCPU-minutes."]}}